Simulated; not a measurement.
{"title": "First ligand exchange, on hydroxylated wurtzite ZnO(0001), with 5.6 bridging OH per nm²: SnI₄ binds at O–H and loses I as HI", "sort": "first ligand exchange", "process": "Steps of this sort occur in a precursor's half-cycle of atomic layer deposition. These molecules and this surface are one of many combinations that were calculated for comparison, and need not be a working process.", "equation": "O–H* + SnI₄ → O–SnI₃* + HI", "notation": "A star marks what is bound to the surface.", "surface": "hydroxylated wurtzite ZnO(0001), with 5.6 bridging OH per nm²", "molecules": ["SnI₄, tin tetraiodide", "HI, hydrogen iodide"], "series": [{"series": "on several surfaces: SnI₄ binds at X–H and loses I as HI", "what_changes": "the surface", "here": "hydroxylated wurtzite ZnO(0001), with 5.6 bridging OH per nm²"}, {"series": "on hydroxylated wurtzite ZnO(0001), with 5.6 bridging OH per nm²: SnL₄ binds at O–H and loses L as HL", "what_changes": "the ligand L", "here": "I"}], "method": {"slab": "The slab was cut from the bulk crystal, with 4 bilayers, of which the lowest 2 are held. It has one OH for every two top Zn, at places that were sought with the learned potential PET-MAD and ranked in r²SCAN+rVV10. Its back has H on half of the O, which fills its bands. The cell has r²SCAN+rVV10's own lattice constants. The slab is undoped, so the field of the crystal's spontaneous polarisation isn't screened by carriers. For this record DFT relaxed all but the 54 held atoms of the slab's 114 (Zn₄₈H₁₂O₅₄), in a periodic cell of 11.17 by 11.17 Å at 120° (1.08 nm²) that is 30 Å high.", "dft": "Plane-wave PAW DFT in our DFT code, with a cutoff of 540 eV (around which the plane waves fade out), the Γ point alone, Gaussian smearing of 0.01 eV and a dipole correction. Each gas is one molecule in a box, at the same cutoff. Structures were converged on r²SCAN+rVV10's own forces, to 0.03 eV/Å unless a doubt says otherwise, by our optimiser, in which a learned potential only chooses the next point. Each energy is then a single point with a search for lower electronic states, magnetic ones included. The values in HSE06-D3(BJ), rev-vdW-DF2, RPBE and ωB97M-V are such single points on r²SCAN+rVV10's structures, and not those methods' own minima or saddles. RPBE has no dispersion term, so can put a state that dispersion binds, as it does a large adsorbed molecule, far too high.", "search": "Paths were searched with the potential PET-MAD (PET-MAD-S 1.6, learned from r²SCAN without spin), with D3(BJ) added. From 16 choices of reacting atoms it relaxed 206 poses with the bonds half made, tried to climb from 29 of them to saddles, and drove the bonds from 20 other starts, and found 4 paths, repeats included. The choices were of these sorts: at an OH bonded to three Zn, with that group's own hydrogen; at an OH bonded to three Zn, with the proton of a neighbour, an OH bonded to three Zn; at an O atom bonded to four Zn, with the proton of a neighbour, an OH bonded to three Zn; at an OH bonded to three Zn, with that group's own hydrogen, from a start that also touches an O atom bonded to four Zn; at an OH bonded to three Zn, with that group's own hydrogen, from a start that also touches an OH bonded to three Zn. A second learned potential made 139 further searches for saddles and relaxed 200 poses of the adsorbed gas. 5 of the lowest paths were then tried in DFT. The record gives one that runs downhill from the gas if there is one, and otherwise the lowest, preferring those without side reactions. Each saddle has a negative curvature in DFT, and was followed down on both sides. A lower path, or another reaction altogether, may exist. Any barrier between the gas and the path's start wasn't searched for in DFT.", "zero_point_terms": "They are harmonic, from the vibrations of 10 atoms at and around the reacting bonds, with all the others held. Each is for r²SCAN+rVV10's own states, and needn't suit a method whose value is between others.", "warnings": "The optimiser's points go through the program's interface for dynamics, which can warn of a trajectory's energy whenever the search jumps to an unrelated structure. A real change of electronic state at a given structure shows against its single point, and is then listed as a doubt."}, "known_errors": ["This sort of step missed our check against measurements. Against 4 measured apparent activation energies, of silanes with silica's OH and of water with Al–CH₃, with zero-point terms added, r²SCAN+rVV10 was off by 0.27 eV on average (31% of their mean size), and too low in 2. On the same structures the error was 0.26 eV (30%) in HSE06-D3(BJ), 0.28 eV (33%) in rev-vdW-DF2, 0.48 eV (56%) in RPBE. Of 5 differences over 0.3 eV between those cases, r²SCAN+rVV10 had the right sign in 3, and was off by 0.45 eV (55%) on average. One reference was measured in supercritical CO₂, and one is our slope through two measured rates. No barrier of a metal precursor, or on a nitride, was checked. As a rough test of energies, one molecule's ligand exchanges in r²SCAN+rVV10 released this share of a whole cycle's measured heat, which includes the film's condensation: 72% for Al₂O₃.", "In 97 random steps of this kind, searched with one potential, a second search with twice the tries found a path more than 0.1 eV lower, or one with no barrier, in 16, where barriers averaged 0.9 eV. Three slower ones hadn't ended, and neither search can find a mechanism that wasn't among its routes.", "On our structures, mostly of non-metals, VASP's single points repeated 133 of r²SCAN+rVV10's barriers to 0.008 eV on average (1% of their mean size), and 159 reaction energies to 0.012 eV (1%). A finer k-mesh moved such values by under 0.01 eV on average (under 1%), and by 0.17 eV at most.", "Energies are electronic ones, extrapolated to no smearing, with no zero-point, thermal or entropy terms and no spin–orbit coupling. They hold for this slab and coverage, and the slab's size wasn't varied for this case."], "doubts": ["Some of these results are doubtful; see the notes after them."], "reacting_bonds": {"site_and_mechanism": "at an OH bonded to three Zn, with that group's own hydrogen", "bonds_to_form": ["H112–I116", "Sn115–O106"], "bonds_to_break": ["O106–H112"], "bonds_free_to_break_or_stay": ["Sn115–I116"]}, "outcome": "4 saddles were found on the path.", "values": [{"quantity": "barrier", "definition": "The energy of saddle 4 less that of intermediate 2. It's the path's largest rise from a minimum to a later saddle.", "eV": {"r²SCAN+rVV10": 2.43, "HSE06-D3(BJ)": 2.55, "rev-vdW-DF2": 2.1, "RPBE": 1.77, "ωB97M-V": 2.47}, "agreement": "The slab's 4 methods with dispersion span 0.45 eV, or 19% of r²SCAN+rVV10's value.", "zero_point_term_to_add_eV": {"r²SCAN+rVV10": -0.12}}, {"quantity": "saddle's energy from the gas", "definition": "The energy of saddle 4 less that of the reactants apart. It's negative where the saddle lies below the gas's level.", "eV": {"r²SCAN+rVV10": -1.09, "HSE06-D3(BJ)": -1.4, "rev-vdW-DF2": -0.82, "RPBE": 0.68, "ωB97M-V": -0.99}, "agreement": "The slab's 4 methods with dispersion agree on the sign, and span 0.58 eV, or 53% of r²SCAN+rVV10's value. RPBE, without dispersion, has the opposite sign to r²SCAN+rVV10.", "zero_point_term_to_add_eV": {"r²SCAN+rVV10": -0.09}}, {"quantity": "reverse barrier, out of an earlier well", "definition": "The energy of saddle 1 less that of intermediate 2. It's the largest such rise on the way back from the path's end. Intermediate 2 comes before the step's own change is complete, and from the path's end back to it the largest rise is only 0.17 eV in r²SCAN+rVV10.", "eV": {"r²SCAN+rVV10": 0.96, "HSE06-D3(BJ)": 1.03, "rev-vdW-DF2": 0.86, "RPBE": 0.61, "ωB97M-V": 1.01}, "agreement": "The slab's 4 methods with dispersion span 0.17 eV, or 18% of r²SCAN+rVV10's value.", "zero_point_term_to_add_eV": {"r²SCAN+rVV10": 0.0}}, {"quantity": "largest rise", "definition": "Each method's own largest rise from one state to a later one, between the reactants and the products, among the states that it calculated. In r²SCAN+rVV10 it's from intermediate 2 to the products apart.", "eV": {"r²SCAN+rVV10": 2.44, "HSE06-D3(BJ)": 2.63, "rev-vdW-DF2": 2.15, "RPBE": 1.77, "ωB97M-V": 2.47}, "agreement": "The slab's 4 methods with dispersion span 0.48 eV, or 20% of r²SCAN+rVV10's value.", "zero_point_term_to_add_eV": {"r²SCAN+rVV10": -0.16}}, {"quantity": "adsorption energy", "definition": "The energy of the path's start less that of the reactants apart. It's negative where the gas binds. The value includes a change of the surface's own, in which Zn102–O106 parted. Only places near the reacting sites were searched.", "eV": {"r²SCAN+rVV10": -3.07, "HSE06-D3(BJ)": -3.41, "rev-vdW-DF2": -2.52, "RPBE": -0.98, "ωB97M-V": -3.02}, "agreement": "The slab's 4 methods with dispersion agree on the sign, and span 0.89 eV, or 29% of r²SCAN+rVV10's value. RPBE, without dispersion, has the same sign as r²SCAN+rVV10.", "zero_point_term_to_add_eV": {"r²SCAN+rVV10": 0.03}}, {"quantity": "reaction energy", "definition": "The energy of the products apart less that of the reactants apart. It's negative where the step releases energy. The surface after was relaxed from this path's end, and may not be in its lowest form.", "eV": {"r²SCAN+rVV10": -1.08, "HSE06-D3(BJ)": -1.31, "rev-vdW-DF2": -0.77, "RPBE": 0.26, "ωB97M-V": -1.03}, "agreement": "The slab's 4 methods with dispersion agree on the sign, and span 0.54 eV, or 50% of r²SCAN+rVV10's value. RPBE, without dispersion, has the opposite sign to r²SCAN+rVV10.", "zero_point_term_to_add_eV": {"r²SCAN+rVV10": -0.13}}, {"quantity": "reaction energy to the lowest product found", "definition": "The same equation's energy, to the lowest product found, which DFT relaxed from a like state that this or another case had reached on the same face. This case's series take this value. In it O103 is bonded to Zn92 and Sn115; O106 is bonded to Sn115 and Zn102; Sn115 is bonded to O103, O106, I118, I116 and I119.", "eV": {"r²SCAN+rVV10": -1.48, "HSE06-D3(BJ)": -1.8, "rev-vdW-DF2": -1.21, "RPBE": -0.21, "ωB97M-V": -1.39}, "agreement": "The slab's 4 methods with dispersion agree on the sign, and span 0.59 eV, or 40% of r²SCAN+rVV10's value. RPBE, without dispersion, has the same sign as r²SCAN+rVV10."}, {"quantity": "reaction energy before anything leaves", "definition": "The energy of the path's end less that of the reactants apart.", "eV": {"r²SCAN+rVV10": -1.19, "HSE06-D3(BJ)": -1.52, "rev-vdW-DF2": -0.93, "RPBE": 0.53, "ωB97M-V": -1.03}, "agreement": "The slab's 4 methods with dispersion agree on the sign, and span 0.59 eV, or 50% of r²SCAN+rVV10's value. RPBE, without dispersion, has the opposite sign to r²SCAN+rVV10.", "zero_point_term_to_add_eV": {"r²SCAN+rVV10": -0.09}}, {"quantity": "desorption energy of what leaves", "definition": "The energy of the products apart less that of the path's end. It includes the surface's relaxation afterwards, and no barrier to it was searched for.", "eV": {"r²SCAN+rVV10": 0.11, "HSE06-D3(BJ)": 0.2, "rev-vdW-DF2": 0.16, "RPBE": -0.26, "ωB97M-V": 0.0}, "agreement": "The slab's 4 methods with dispersion span 0.20 eV, or 182% of r²SCAN+rVV10's value. RPBE, without dispersion, has the opposite sign to r²SCAN+rVV10.", "zero_point_term_to_add_eV": {"r²SCAN+rVV10": -0.04}}], "rate_constants": {"about": "log₁₀ of rates in s⁻¹ over one saddle at one site, by harmonic transition-state theory. Each takes its method's energies, and r²SCAN+rVV10's quantum vibrations of the atoms that the zero-point terms cover, with those under 50 cm⁻¹ raised to that. The spread is that of the methods with dispersion. It isn't the whole error, since tunnelling, other paths, anharmonic motion and the other atoms' entropy are left out. None is given where a barrier is too low for the theory, or from a molecule that the method binds by under 3kT. They haven't been checked against measurements, and aren't rates of growth or etching.", "tables": [{"of": "From intermediate 2 over saddle 4.", "rates": [{"celsius": 100, "log10_per_second": {"r²SCAN+rVV10": -19.0, "HSE06-D3(BJ)": -20.5, "rev-vdW-DF2": -14.4, "RPBE": -10.0, "ωB97M-V": -19.4}, "spread_in_decades": 6.1}, {"celsius": 200, "log10_per_second": {"r²SCAN+rVV10": -12.3, "HSE06-D3(BJ)": -13.5, "rev-vdW-DF2": -8.7, "RPBE": -5.3, "ωB97M-V": -12.7}, "spread_in_decades": 4.8}, {"celsius": 300, "log10_per_second": {"r²SCAN+rVV10": -8.0, "HSE06-D3(BJ)": -9.0, "rev-vdW-DF2": -5.0, "RPBE": -2.2, "ωB97M-V": -8.3}, "spread_in_decades": 4.0}, {"celsius": 400, "log10_per_second": {"r²SCAN+rVV10": -4.9, "HSE06-D3(BJ)": -5.8, "rev-vdW-DF2": -2.4, "RPBE": 0.0, "ωB97M-V": -5.2}, "spread_in_decades": 3.4}]}, {"of": "Backwards from intermediate 2 over saddle 1.", "rates": [{"celsius": 100, "log10_per_second": {"r²SCAN+rVV10": -0.5, "HSE06-D3(BJ)": -1.4, "rev-vdW-DF2": 0.8, "RPBE": 4.2, "ωB97M-V": -1.2}, "spread_in_decades": 2.2}, {"celsius": 200, "log10_per_second": {"r²SCAN+rVV10": 2.2, "HSE06-D3(BJ)": 1.5, "rev-vdW-DF2": 3.3, "RPBE": 6.0, "ωB97M-V": 1.7}, "spread_in_decades": 1.8}, {"celsius": 300, "log10_per_second": {"r²SCAN+rVV10": 4.0, "HSE06-D3(BJ)": 3.4, "rev-vdW-DF2": 4.9, "RPBE": 7.1, "ωB97M-V": 3.6}, "spread_in_decades": 1.5}, {"celsius": 400, "log10_per_second": {"r²SCAN+rVV10": 5.2, "HSE06-D3(BJ)": 4.8, "rev-vdW-DF2": 6.0, "RPBE": 7.9, "ωB97M-V": 4.9}, "spread_in_decades": 1.2}]}]}, "states": {"about": "All of these are r²SCAN+rVV10's, unless a key names another method. An atom's number is its place in the cell, and a bonded neighbour is any atom within about 1.3 times the sum of the covalent radii, which at a saddle can be a mere contact. Energies count from the surface before the step, with any arriving gas far away. An imaginary wavenumber is from DFT's curvature along a direction that the optimiser's model gave, so its size is a lower limit. Stiff vibrations are the harmonic ones above 1300 cm⁻¹, of the atoms around the reacting bonds alone. A slab's gap and edges are those of the whole thin slab at its k-points, surface states and underside included, so they aren't the material's own. Where a molecule has no bound empty level, its LUMO is a state of its box. The dipole is the whole cell's, and is positive where its positive end is on top.", "in_order": [{"state": "the surface before the step", "is": "a minimum", "lengths_Å": {"O106–H112": 0.96}, "stiff_vibrations_per_cm": [3830], "bonded_neighbours_Å": {"O106": "H112 0.96, Zn102 2.09, Zn92 2.20, Zn94 2.21", "H112": "O106 0.96"}, "bader_charges_e": {"O106": -1.25, "H112": 0.54}, "gap_eV": {"r²SCAN+rVV10": 1.57, "HSE06-D3(BJ)": 2.86}, "band_edges_from_the_vacuum_eV": {"r²SCAN+rVV10": {"highest_filled": -4.23, "lowest_empty": -2.67}, "HSE06-D3(BJ)": {"highest_filled": -4.99, "lowest_empty": -2.13}}, "dipole_e_Å": 0.35}, {"state": "the arriving gas", "is": "a molecule of SnI₄", "lengths_Å": {"Sn115–I116": 2.68}, "bonded_neighbours_Å": {"Sn115": "I118 2.68, I117 2.68, I119 2.68, I116 2.68", "I116": "Sn115 2.68"}, "bader_charges_e": {"Sn115": 1.3, "I116": -0.33}, "homo_lumo_gap_eV": {"r²SCAN+rVV10": 2.84, "HSE06-D3(BJ)": 3.5}}, {"state": "the path's start", "is": "a minimum", "energy_eV": -3.07, "lengths_Å": {"H112–I116": 2.91, "Sn115–O106": 2.06, "O106–H112": 0.96, "Sn115–I116": 2.77}, "stiff_vibrations_per_cm": [3759], "bonded_neighbours_Å": {"O106": "H112 0.96, Zn94 1.98, Sn115 2.06", "H112": "O106 0.96", "Sn115": "O105 2.06, O106 2.06, I118 2.76, I116 2.77, I117 3.00, I119 3.06", "I116": "Sn115 2.77"}, "bader_charges_e": {"O106": -1.25, "H112": 0.58, "Sn115": 1.81, "I116": -0.41, "sum over the atoms from the gas": 0.01}, "gap_eV": {"r²SCAN+rVV10": 1.65, "HSE06-D3(BJ)": 2.91}, "dipole_e_Å": -0.94, "other_bonds_since_the_reactants": "Zn91–I119, Zn102–I117 and O105–Sn115 formed, and Zn91–O105, Zn92–O106, Zn94–O105 and Zn102–O106 parted"}, {"state": "saddle 1", "is": "a saddle", "energy_eV": -2.57, "lengths_Å": {"H112–I116": 2.26, "Sn115–O106": 1.98, "O106–H112": 0.99, "Sn115–I116": 3.52}, "angles_deg": {"O106–H112–I116": 149, "Sn115–I116–H112": 43, "H112–O106–Sn115": 104, "I116–Sn115–O106": 63}, "imaginary_wavenumber_per_cm": 51, "stiff_vibrations_per_cm": [3184], "bonded_neighbours_Å": {"O106": "H112 0.99, Zn94 1.96, Sn115 1.98", "H112": "O106 0.99", "Sn115": "O106 1.98, O105 2.07, I118 2.69, I119 2.88, I117 2.99", "I116": "none"}, "bader_charges_e": {"O106": -1.25, "H112": 0.57, "Sn115": 1.82, "I116": -0.64}, "gap_eV": {"r²SCAN+rVV10": 1.54, "HSE06-D3(BJ)": 2.25}, "dipole_e_Å": -0.81, "other_bonds_since_the_reactants": "Zn91–I119, Zn102–I117 and O105–Sn115 formed, and Zn91–O105, Zn92–O106, Zn94–O105 and Zn102–O106 parted"}, {"state": "intermediate 1", "is": "a minimum", "energy_eV": -3.19, "lengths_Å": {"H112–I116": 2.43, "Sn115–O106": 1.99, "O106–H112": 0.99, "Sn115–I116": 4.83}, "stiff_vibrations_per_cm": [3322], "bonded_neighbours_Å": {"O106": "H112 0.99, Sn115 1.99, Zn94 2.04", "H112": "O106 0.99", "Sn115": "O106 1.99, O105 2.03, I118 2.69, I119 2.81, I117 2.94", "I116": "Zn92 2.84"}, "bader_charges_e": {"O106": -1.25, "H112": 0.59, "Sn115": 1.85, "I116": -0.6}, "gap_eV": {"r²SCAN+rVV10": 1.42, "HSE06-D3(BJ)": 2.5}, "dipole_e_Å": -0.46, "other_bonds_since_the_reactants": "Zn91–I119, Zn92–I116, Zn102–I117 and O105–Sn115 formed, and Zn91–O105, Zn92–O106, Zn94–O105 and Zn102–O106 parted"}, {"state": "saddle 2", "is": "a saddle", "energy_eV": -3.17, "lengths_Å": {"H112–I116": 2.46, "Sn115–O106": 1.99, "O106–H112": 0.98, "Sn115–I116": 4.84}, "angles_deg": {"O106–H112–I116": 161, "Sn115–I116–H112": 16, "H112–O106–Sn115": 115, "I116–Sn115–O106": 35}, "imaginary_wavenumber_per_cm": 201, "stiff_vibrations_per_cm": [3350], "bonded_neighbours_Å": {"O106": "H112 0.98, Sn115 1.99, Zn94 2.05", "H112": "O106 0.98", "Sn115": "O106 1.99, O105 2.02, I118 2.69, I119 2.83, I117 2.93", "I116": "Zn92 2.85"}, "bader_charges_e": {"O106": -1.25, "H112": 0.59, "Sn115": 1.85, "I116": -0.61}, "gap_eV": {"r²SCAN+rVV10": 1.38, "HSE06-D3(BJ)": 2.46}, "dipole_e_Å": -0.45, "other_bonds_since_the_reactants": "Zn92–I116, Zn102–I117 and O105–Sn115 formed, and Zn91–O105, Zn92–O106, Zn94–O105 and Zn102–O106 parted"}, {"state": "intermediate 2", "is": "a minimum", "energy_eV": -3.53, "lengths_Å": {"H112–I116": 2.39, "Sn115–O106": 1.99, "O106–H112": 0.98, "Sn115–I116": 4.84}, "stiff_vibrations_per_cm": [3327], "bonded_neighbours_Å": {"O106": "H112 0.98, Sn115 1.99, Zn94 2.03", "H112": "O106 0.98", "Sn115": "O105 1.98, O106 1.99, I118 2.68, I119 2.88, I117 2.96", "I116": "Zn92 2.87, Zn98 3.04"}, "bader_charges_e": {"O106": -1.26, "H112": 0.59, "Sn115": 1.88, "I116": -0.59}, "gap_eV": {"r²SCAN+rVV10": 1.61, "HSE06-D3(BJ)": 2.78}, "dipole_e_Å": -0.57, "other_bonds_since_the_reactants": "Zn92–I116, Zn98–I116, Zn102–I117 and O105–Sn115 formed, and Zn91–O105, Zn92–O106, Zn94–O105, Zn96–O108 and Zn102–O106 parted"}, {"state": "saddle 3", "is": "a saddle", "energy_eV": -2.88, "lengths_Å": {"H112–I116": 2.54, "Sn115–O106": 2.03, "O106–H112": 0.98, "Sn115–I116": 4.93}, "angles_deg": {"O106–H112–I116": 164, "Sn115–I116–H112": 16, "H112–O106–Sn115": 113, "I116–Sn115–O106": 36}, "imaginary_wavenumber_per_cm": 14, "stiff_vibrations_per_cm": [3468], "bonded_neighbours_Å": {"O106": "H112 0.98, Zn94 2.00, Sn115 2.03", "H112": "O106 0.98", "Sn115": "O105 2.02, O106 2.03, I118 2.75, I117 2.77, I119 2.86", "I116": "Zn92 2.82, Zn98 3.03"}, "bader_charges_e": {"O106": -1.26, "H112": 0.59, "Sn115": 1.81, "I116": -0.59}, "gap_eV": {"r²SCAN+rVV10": 1.49, "HSE06-D3(BJ)": 2.56}, "dipole_e_Å": -0.73, "other_bonds_since_the_reactants": "Zn92–I116, Zn98–I116 and O105–Sn115 formed, and Zn91–O105, Zn92–O106, Zn94–O105 and Zn102–O106 parted"}, {"state": "intermediate 3", "is": "a minimum", "energy_eV": -3.05, "lengths_Å": {"H112–I116": 2.58, "Sn115–O106": 2.05, "O106–H112": 0.98, "Sn115–I116": 5.02}, "other_bonds_since_the_reactants": "Zn92–I116, Zn98–I116 and O105–Sn115 formed, and Zn91–O105, Zn92–O106, Zn94–O105 and Zn102–O106 parted"}, {"state": "saddle 4", "is": "a saddle", "energy_eV": -1.09, "lengths_Å": {"H112–I116": 1.66, "Sn115–O106": 1.98, "O106–H112": 2.07, "Sn115–I116": 4.5}, "angles_deg": {"O106–H112–I116": 155, "Sn115–I116–H112": 22, "H112–O106–Sn115": 96, "I116–Sn115–O106": 53}, "imaginary_wavenumber_per_cm": 66, "stiff_vibrations_per_cm": [1900], "bonded_neighbours_Å": {"O106": "Sn115 1.98, Zn94 2.08, Zn102 2.10", "H112": "I116 1.66", "Sn115": "O106 1.98, O105 2.10, I119 2.74, I117 2.82, I118 2.82", "I116": "H112 1.66, Zn98 2.74"}, "bader_charges_e": {"O106": -1.24, "H112": 0.02, "Sn115": 1.8, "I116": 0.05}, "gap_eV": {"r²SCAN+rVV10": 1.62, "HSE06-D3(BJ)": 2.84}, "dipole_e_Å": -0.85, "other_bonds_since_the_reactants": "Zn98–I116 and O105–Sn115 formed, and Zn91–O105, Zn92–O106, Zn94–O105 and Zn98–O104 parted"}, {"state": "the path's end", "is": "a minimum", "energy_eV": -1.19, "lengths_Å": {"H112–I116": 1.68, "Sn115–O106": 1.95, "O106–H112": 3.07, "Sn115–I116": 4.79}, "stiff_vibrations_per_cm": [1733], "bonded_neighbours_Å": {"O106": "Sn115 1.95, Zn102 2.04, Zn94 2.09", "H112": "I116 1.68", "Sn115": "O106 1.95, O105 2.10, I119 2.75, I118 2.79, I117 2.86", "I116": "H112 1.68, Zn98 2.80"}, "bader_charges_e": {"O106": -1.24, "H112": 0.0, "Sn115": 1.82, "I116": 0.0}, "gap_eV": {"r²SCAN+rVV10": 1.61, "HSE06-D3(BJ)": 2.85}, "dipole_e_Å": -0.76, "other_bonds_since_the_reactants": "Zn98–I116 and O105–Sn115 formed, and Zn91–O105, Zn92–O106, Zn94–O105 and Zn98–O104 parted"}, {"state": "the surface after the step", "is": "a minimum", "lengths_Å": {"Sn115–O106": 1.9}, "bonded_neighbours_Å": {"O106": "Sn115 1.90, Zn94 1.93", "Sn115": "O106 1.90, O105 2.06, I117 2.69, I119 2.92, I118 3.05"}, "bader_charges_e": {"O106": -1.18, "Sn115": 1.87}, "gap_eV": {"r²SCAN+rVV10": 1.62, "HSE06-D3(BJ)": 2.89}, "band_edges_from_the_vacuum_eV": {"r²SCAN+rVV10": {"highest_filled": -5.7, "lowest_empty": -4.08}, "HSE06-D3(BJ)": {"highest_filled": -6.53, "lowest_empty": -3.64}}, "dipole_e_Å": -0.51, "other_bonds_since_the_reactants": "Zn91–I119, Zn102–I118 and O105–Sn115 formed, and Zn91–O105, Zn92–O106, Zn94–O105 and Zn102–O106 parted"}, {"state": "the leaving gas", "is": "a molecule of HI", "lengths_Å": {"H112–I116": 1.61}, "stiff_vibrations_per_cm": [2319], "bonded_neighbours_Å": {"H112": "I116 1.61", "I116": "H112 1.61"}, "bader_charges_e": {"H112": -0.06, "I116": 0.06}, "homo_lumo_gap_eV": {"r²SCAN+rVV10": 5.62, "HSE06-D3(BJ)": 6.2}}]}, "structures": {"about": "Positions in Å of the reacting groups and the atoms that hold them, with the vacuum along +z. The slab is periodic in its plane, so two bonded atoms may be printed a cell apart. The minima and saddles are r²SCAN+rVV10's.", "the path's start": "Zn91 0.83 1.47 15.56; Zn92 0.77 8.19 15.41; Zn94 0.89 4.82 15.31; Zn98 3.73 6.45 15.32; Zn102 -2.02 6.34 15.38; O105 -0.99 2.92 17.06; O106 0.77 5.12 17.26; H112 1.47 5.61 17.71; Sn115 -0.19 3.94 18.65; I116 1.09 5.46 20.59; I117 -2.41 5.86 18.05; I118 -1.55 2.21 20.33; I119 2.19 2.08 18.14", "saddle 1": "Zn91 0.82 1.42 15.57; Zn92 0.81 8.18 15.44; Zn94 0.87 4.80 15.10; Zn98 3.71 6.46 15.36; Zn102 -2.01 6.38 15.36; O105 -1.63 3.35 17.43; O106 0.48 5.39 16.93; H112 1.18 5.99 17.30; Sn115 -0.32 4.53 18.52; I116 2.08 7.04 19.09; I117 -2.38 6.65 18.08; I118 -0.98 4.15 21.09; I119 1.67 2.46 18.29", "saddle 2": "Zn91 0.81 1.39 15.50; Zn92 0.86 8.22 15.57; Zn94 0.91 4.82 15.25; Zn98 3.70 6.49 15.44; Zn102 -1.98 6.40 15.30; O105 -1.58 3.01 17.33; O106 0.95 5.04 17.29; H112 1.16 5.97 17.55; Sn115 -0.32 4.08 18.49; I116 2.42 8.04 17.95; I117 -2.10 6.37 18.08; I118 -0.81 4.04 21.14; I119 1.70 2.10 18.49", "saddle 3": "Zn91 0.82 1.42 15.51; Zn92 0.88 8.20 15.59; Zn94 0.88 4.81 15.29; Zn98 3.69 6.50 15.49; Zn102 -1.95 6.39 15.06; O105 -1.73 3.14 17.27; O106 0.39 5.16 17.20; H112 0.91 5.90 17.58; Sn115 -0.53 4.03 18.63; I116 2.47 7.87 17.90; I117 -1.94 6.34 19.20; I118 -1.47 2.53 20.73; I119 1.87 2.48 18.44", "saddle 4": "Zn91 0.78 1.46 15.50; Zn92 0.77 8.17 15.43; Zn94 0.73 4.87 15.44; Zn98 3.60 6.48 15.28; Zn102 -1.79 6.30 15.30; O105 -2.16 3.76 17.15; O106 -0.39 5.94 16.82; H112 1.35 6.60 17.73; Sn115 -1.16 5.09 18.43; I116 2.99 6.73 17.94; I117 -0.54 7.38 19.95; I118 -3.58 4.83 19.86; I119 0.73 3.20 19.04", "the path's end": "Zn91 0.78 1.46 15.50; Zn92 0.75 8.16 15.47; Zn94 0.72 4.88 15.43; Zn98 3.59 6.48 15.30; Zn102 -1.82 6.30 15.28; O105 -2.03 3.59 17.21; O106 -0.47 5.96 16.77; H112 1.75 7.08 18.58; Sn115 -1.05 5.04 18.38; I116 3.34 6.91 18.06; I117 -0.23 7.30 19.93; I118 -3.43 4.95 19.84; I119 0.98 3.26 18.90"}, "notes_on_the_results": {"doubts": ["In the lowest product a proton has also moved between the face's own O atoms. The equation doesn't show that, and its energy includes it.", "The barrier counts from a well 0.46 eV below the whole adsorbed gas, in which a ligand has passed to the surface (Zn92–I116 and Zn98–I116 formed). It isn't that of a direct exchange."]}, "run_times": ["search for the step's paths with the learned potential PET-MAD and D3(BJ) (119 atoms): 5,859 s on 16 vCPUs (AMD EPYC).", "first guesses at the step's saddles with the learned potential PET-MAD and D3(BJ) (119 atoms): 348 s on 16 vCPUs (Intel Xeon).", "searches for saddles and their ends with a learned potential, and not DFT, 3 runs (119 atoms): 18 to 647 s each on one shared H100.", "turning groups about their bonds, with no energies: 3 s on 4 vCPUs (AMD EPYC).", "relaxations with a learned potential, and not DFT, 2 runs (117 to 119 atoms): 22 to 25 s each on one shared H100.", "checks of the proposed structures with the learned potential PET-MAD and D3(BJ), 2 runs (119 atoms): 78 to 2,288 s each on 8 vCPUs (AMD EPYC).", "r²SCAN+rVV10 relaxation in our DFT code, with the learned potential PET-MAD choosing the steps, 8 runs (114 to 119 atoms): 41 to 338 s each on 16 vCPUs (AMD EPYC, AMD EPYC 9755, Intel Xeon).", "r²SCAN+rVV10 single point in our DFT code, with a search for lower electronic states, 17 runs (114 to 119 atoms): 62 to 342 s each on 16 vCPUs (AMD EPYC, AMD EPYC 9755, Intel Xeon, Intel Xeon 6975P-C).", "r²SCAN+rVV10 relaxation of a molecule in our DFT code, with the learned potential PET-MAD choosing the steps, 2 runs (2 to 5 atoms): 18 to 21 s each on 8 vCPUs (AMD EPYC, Intel Xeon).", "r²SCAN+rVV10 single point of a molecule in our DFT code, with a search for lower electronic states, 2 runs (2 to 5 atoms): 27 to 61 s each on 8 vCPUs (Intel Xeon).", "r²SCAN+rVV10 search for saddles and their ends in our DFT code, with the learned potential PET-MAD choosing the steps, 3 runs (119 atoms): 2,165 to 3,476 s each on 16 vCPUs (AMD EPYC, Intel Xeon).", "search for the lowest product with the learned potential PET-MAD and D3(BJ) (119 atoms): 494 s on 16 vCPUs (AMD EPYC).", "relaxations with the learned potential PET-MAD and D3(BJ) (117 atoms): 90 s on 16 vCPUs (Intel Xeon).", "rev-vdW-DF2 single point in our DFT code, with a search for lower electronic states, 2 runs (114 to 117 atoms): 60 to 93 s each on 16 vCPUs (AMD EPYC, AMD EPYC 9755).", "RPBE single point in our DFT code, with a search for lower electronic states, 2 runs (114 to 117 atoms): 37 to 40 s each on 16 vCPUs (AMD EPYC, Intel Xeon 6975P-C).", "HSE06-D3(BJ) single point in our DFT code, with a search for lower electronic states (117 atoms): 16 s on one H100.", "ωB97M-V single point in our DFT code, with a search for lower electronic states (117 atoms): 26 s on one H100.", "rev-vdW-DF2 single point of a molecule in our DFT code, with a search for lower electronic states, 2 runs (2 to 5 atoms): 12 to 40 s each on 8 vCPUs (AMD EPYC 9755, Intel Xeon).", "RPBE single point of a molecule in our DFT code, with a search for lower electronic states, 2 runs (2 to 5 atoms): 8 to 37 s each on 8 vCPUs (AMD EPYC 9755, Intel Xeon).", "HSE06-D3(BJ) single point of a molecule in our DFT code, with a search for lower electronic states (5 atoms): 16 s on one H100.", "ωB97M-V single point of a molecule in our DFT code, with a search for lower electronic states (5 atoms): 11 s on one H100.", "HSE06-D3(BJ) single point of a molecule in our DFT code, with a search for lower electronic states (2 atoms): 28 s on 8 vCPUs (Intel Xeon).", "ωB97M-V single point of a molecule in our DFT code, with a search for lower electronic states (2 atoms): 81 s on 8 vCPUs (Intel Xeon).", "HSE06-D3(BJ) single point in our DFT code, with a search for lower electronic states (114 atoms): 17 s on one H200.", "ωB97M-V single point in our DFT code, with a search for lower electronic states (114 atoms): 24 s on one H200.", "rev-vdW-DF2 single points on 9 structures in our DFT code, with a search for lower electronic states (119 atoms): 448 s on 16 vCPUs (AMD EPYC).", "RPBE single points on 9 structures in our DFT code, with a search for lower electronic states (119 atoms): 456 s on 16 vCPUs (Intel Xeon).", "HSE06-D3(BJ) single points on 9 structures in our DFT code, with a search for lower electronic states (119 atoms): 136 s on one H100.", "ωB97M-V single points on 9 structures in our DFT code, with a search for lower electronic states (119 atoms): 238 s on one H100.", "r²SCAN+rVV10 force constants by finite differences in our DFT code, 10 runs (114 to 119 atoms): 273 to 1,180 s each on 16 vCPUs (AMD EPYC, Intel Xeon, Intel Xeon 6975P-C).", "r²SCAN+rVV10 force constants by finite differences in our DFT code, 2 runs (2 to 5 atoms): 28 to 98 s each on 8 vCPUs (AMD EPYC, AMD EPYC 9755)."]}